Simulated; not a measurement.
{"formula": "ZnAl10O16", "space_group": "R3m", "property": "spin–orbit splittings at the band edges", "method": {"name": "r²SCAN with spin–orbit coupling", "program": "dft", "known_error": "In our tests on 11 semiconductors with no atom heavier than tellurium, r²SCAN's split-off energies were typically 5% under the measured ones (in Carrier and Wei, arXiv:cond-mat/0403409), while its gaps are usually too narrow, and its spin splittings have had only one test against measurement (Sakano et al., arXiv:1205.3005)."}, "notes": ["The bands, and so the gap, were made self-consistent with spin–orbit coupling, with no atom moved.", "But for a few atoms, the crystal's cell is nearly 2 copies of a smaller one. The smaller cell's bands and phonon branches are folded into this one's zone, so a gap may be direct, or a state or mode lie at Γ, only by that folding.", "Coordinates of k are in the reciprocal axes of the conventional cell.", "The remaining notes are on the crystal's structure and ground state.", "The gap in r²SCAN is typically 20 to 30% too narrow, by our tests."], "structure": {"cell": {"a": 5.656, "c": 27.115}, "sites": [["Zn", "3a", 0, 0, 0.0002], ["Al", "3a", 0, 0, 0.1185], ["Al", "3a", 0, 0, 0.3117], ["Al", "3a", 0, 0, 0.5001], ["Al", "3a", 0, 0, 0.6213], ["Al", "9b", 0.1615, 0.8385, 0.8895], ["Al", "9b", 0.1686, 0.8314, 0.3968], ["O", "3a", 0, 0, 0.1874], ["O", "3a", 0, 0, 0.4344], ["O", "3a", 0, 0, 0.6878], ["O", "3a", 0, 0, 0.9273], ["O", "9b", 0.1542, 0.8458, 0.2676], ["O", "9b", 0.165, 0.835, 0.7629], ["O", "9b", 0.166, 0.834, 0.5237], ["O", "9b", 0.1875, 0.8125, 0.0217]], "relaxed_in": "r²SCAN", "starting_structure": "a calculated one from the Materials Project"}, "values": {"r²SCAN_gap_without_the_coupling_eV": 5.33, "r²SCAN_gap_with_the_coupling_eV": 5.33, "valence_top_at": "zone-boundary point k = (0, 0.5, 1)", "conduction_bottom_at": "Γ", "valence_spin_splitting_meV": 0, "valence_spin_splitting_coefficient_α_eV_Å": "under 0.05", "conduction_spin_splitting_meV": 0, "conduction_spin_splitting_coefficient_α_eV_Å": "under 0.05"}, "ground_state": {"method": "r²SCAN", "program": "dft", "energy_above_hull_meV_per_atom": 28, "magnetic_order": "none"}, "notes_on_the_results": {"notes": ["Without the coupling, neither edge is a threefold level that lies clear of the other bands, so no split-off energy is given.", "Spins at the valence edge: the band's two branches lie within 1 meV of each other. Near the zone-boundary point k = (0, 0.5, 1) they have no splitting that is linear in k, or one with a coefficient under 0.05 eV Å.", "Spins at the conduction edge: the band's two branches lie within 1 meV of each other. Near Γ they have no splitting that is linear in k, or one with a coefficient under 0.05 eV Å."]}, "run_times": {"this_property": ["r²SCAN+SOC single point with band energies (27 atoms, 32 k-points, with a search for the band edges): 4.0 min on 16 vCPUs (AMD EPYC)."]}}